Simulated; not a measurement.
{"formula": "KV2O4(IO3)3", "space_group": "Ima2", "property": "relaxed structure and ground state", "method": {"name": "MS2", "program": "VASP 6.6.1", "in_general": "The crystal is relaxed with density functional theory in VASP, a plane-wave PAW code, using MS2, a meta-GGA functional, with spin. DFT starts from a learned potential's guess (PET-MAD or PET-OMat) where that lies near the starting structure, and from the starting structure too where the guess goes far. A few collinear magnetic orders are tried wherever a moment survives, and the relaxation keeps the starting symmetry unless such an order lowers it. All this is at 0 K, for perfectly ordered crystals, without zero-point energy, spin–orbit coupling, a Hubbard U or long-range dispersion forces. VASP gives the energies, forces and stresses, and our own optimiser moves the atoms and the cell, with the stress corrected for the finite cutoff. In our tests, runs on one structure settled in states up to 0.17 eV per atom apart, and volumes were up to 8% too small."}, "values": {"volume_Å3_per_atom": 14.91, "density_g_per_cm3": 4.28, "formation_energy_eV_per_atom": -1.249, "band_gap_eV": 1.74, "least_direct_gap_eV": 1.74, "magnetic_order": "none"}, "structure": {"cell": {"a": 13.78, "b": 10.23, "c": 8.038}, "sites": [["K", "4b", 0.25, 0.1068, 0], ["V", "8c", 0.1288, 0.0175, 0.4597], ["I", "4b", 0.25, 0.7223, 0.2137], ["I", "8c", 0.0106, 0.2468, 0.2257], ["O", "4a", 0, 0, 0.5061], ["O", "4b", 0.25, 0.5187, 0.8795], ["O", "4b", 0.25, 0.6551, 0.4195], ["O", "8c", 0.0393, 0.1573, 0.9049], ["O", "8c", 0.1004, 0.1106, 0.2543], ["O", "8c", 0.0981, 0.6587, 0.7968], ["O", "8c", 0.1492, 0.618, 0.1325], ["O", "8c", 0.1525, 0.1423, 0.5768]], "relaxed_in": "MS2", "starting_structure": "a measured one from the Crystallography Open Database", "before_relaxation": {"space_group": "Ima2", "cell": {"a": 14.136, "b": 10.201, "c": 8.064}, "sites": [["K", "4b", 0.25, 0.1102, 0], ["V", "8c", 0.1285, 0.0163, 0.4576], ["I", "4b", 0.25, 0.7178, 0.2138], ["I", "8c", 0.0088, 0.2446, 0.2306], ["O", "4a", 0, 0, 0.5167], ["O", "4b", 0.25, 0.5158, 0.8722], ["O", "4b", 0.25, 0.6489, 0.4195], ["O", "8c", 0.0384, 0.1574, 0.9034], ["O", "8c", 0.0968, 0.111, 0.2551], ["O", "8c", 0.0973, 0.6564, 0.8021], ["O", "8c", 0.1522, 0.6196, 0.1287], ["O", "8c", 0.1542, 0.1411, 0.5747]]}}, "measured": ["Measured at an unlisted temperature: a = 14.136 Å, b = 10.201 Å and c = 8.064 Å (Sun et al., Journal of the American Chemical Society, 2011; COD 4105915). The relaxed volume is 2.6% smaller. In the measured cell, the relaxed fractional coordinates put every atom within 0.09 Å of its measured place."], "notes_on_the_results": {"notes": ["Relaxed KV₂O₄(IO₃)₃: space group Ima2, 38 atoms in the primitive cell, 14.91 Å³ per atom, 4.28 g/cm³", "Neighbours: K has 8 O at 2.76 to 3.31 Å [2 more O at 3.67 Å]. V has 6 O (1 at 1.62, 4 at 1.82 to 1.98 and 1 at 2.27 Å) [VO₆ octahedron, uneven bonds, angles 79 to 100°]. I1 and I2 have 3 O at 1.79 to 1.88 Å [IO₃ trigonal pyramid]. O1 has 2 V at 1.82 Å (156° apart). O2 has 2 V at 1.83 Å (132° apart) and 1 K at 3.31 Å. O3 and O4 have 1 I at 1.79 Å and 1 K at 2.76 to 3.05 Å. O5 has 1 I at 1.88 Å, 1 V at 1.95 Å (I–O–V 127°) and 1 K at 2.90 Å. O6 has 1 I at 1.84 Å and 1 V at 2.27 Å (I–O–V 136°). O7 has 1 I at 1.87 Å and 1 V at 1.98 Å (I–O–V 139°). O8 has 1 V at 1.62 Å and 1 K at 2.96 Å. The shortest V–V distance is 3.34 Å.", "Formation energy: −1.249 eV per atom, from bcc K (space group Im-3m), bcc V (space group Im-3m), solid I₂ (space group Cmce) and O₂ molecules.", "Magnetism: no moments survive from a start with parallel spins.", "Band gap (MS2): 1.74 eV, direct, at the zone-boundary point k = (1, 0, 0). Here k is in the reciprocal axes of the conventional cell."]}, "run_times": {"this_calculation": ["The learned potential PET-OMat, first guess at the structure, which DFT may not use (38 atoms): 9 s on 4 vCPUs (Intel Xeon).", "VASP, MS2 single point, 2 runs (38 atoms): 9.2 min (45 k-points) and 45 min (16 k-points, spin-polarised, light settings) on 16 vCPUs (AMD EPYC).", "The learned potential PET-OMat, finite-difference Hessian to precondition DFT's relaxation (38 atoms): 23 s on 4 vCPUs (Intel Xeon).", "VASP, MS2 relaxation (38 atoms, 16 k-points, 5 steps): 28 min on 16 vCPUs (Intel Xeon).", "VASP, MS2 single point with band energies (38 atoms, 3×3×3 k-mesh, bands at 41 k-points): 39 min on 16 vCPUs (AMD EPYC).", "Together these used 32 vCPU-hours."]}}